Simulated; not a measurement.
{"material": "amorphous SiO₂/largely crystalline HfO₂ with an oxide layer of 75% Ga and 25% Te", "family": "dipole layers between amorphous silica and largely crystalline hafnia", "design": {"dopant": "Te", "codopant": "Ga", "share": 75}, "added_cations_1e14_per_cm2": {"Ga": 5.44, "Te": 1.81}, "method": "Learned potentials made this structure. NEP89 quenched the two films, and PET-MAD relaxed them, and then, with every mass set to 25 u, melted the middle of the stack at 5000 K, held it at 3200 K for 4.5 ps, cooled it to 1400 K in 9 ps and then to 100 K, and relaxed it. r²SCAN at 500 eV (PAW, Γ point, dipole correction) then relaxed it for up to 12 steps, towards 0.12 eV/Å. Atoms tagged 0 stayed where the potentials put them, and those tagged 2 moved as one body. The undoped stacks' and crystalline oxides' values were calculated beforehand in the DFT code, with the same PAW files. A threshold shift is the vacuum step of a blank, which is the same stack with a layer of HfO₂, less this stack's.", "check_against_measurements": "This method missed its check: for six elements, differences between mean shifts were 0.32 V off, where 0.25 was allowed and predicting no change gives 0.44. That supports a large change's direction, and not its size. The other quantities are unchecked. No measured shift was compared for Ga. No measured shift was compared for Te.", "limits": "There is no silicon channel, gate metal or fixed charge, and the layer was put at the interface by hand. The potentials have no explicit long-range electrostatics. PET-MAD's energies favour large dipoles more than r²SCAN's do, so it probably exaggerates differences between layers. The slab's free faces can set its gap. The melt's height is fixed by an assumed volume for each oxide, which the added thickness mostly repeats.", "note": "This is one small glass. Its step scatters from glass to glass by 0.6 to 1.2 V, depending on the layer, so only the mean of many is a prediction. A state's shares are as the DFT code divides it among the atoms, and another division would give other shares.", "zero_of_the_shifts": "The blank only adds HfO₂ to HfO₂, which should shift nothing, yet its vacuum step lies 0.26 ± 0.05 V from that of the stack with no layer, for an unknown cause. So the zero of these shifts is unsure by about that much, and those from the blank were mostly more negative than the measured ones. This layer's mean shift is negative from the blank and positive from the stack with no layer, so the calculation doesn't show which way it moves a threshold.", "threshold_shift_of_all_cells_V": {"mean": -0.071, "standard_error": 0.067, "cells": 128, "mean_from_the_stack_with_no_layer": 0.193}, "r2SCAN": {"vacuum_step_hafnia_less_silica_eV": -0.953, "slab_gap_eV": 3.758, "highest_filled_state_shares": {"O": 0.95, "Si": 0.0, "Hf": 0.05, "Ga": 0.0, "Te": 0.0}, "lowest_empty_state_shares": {"O": 0.44, "Si": 0.03, "Hf": 0.03, "Ga": 0.04, "Te": 0.46}, "threshold_shift_V": -0.737, "largest_force_left_eV_per_angstrom": 0.05, "dopants": {"Ga": {"effective_coordination_number": 4.22, "oxygen_bond_angstrom": 1.879, "share_of_its_oxygens_on_Si": 0.17, "share_of_its_oxygens_on_Hf": 0.78}, "Te": {"effective_coordination_number": 3.05, "oxygen_bond_angstrom": 1.895, "share_of_its_oxygens_on_Si": 0.5, "share_of_its_oxygens_on_Hf": 0.5}}, "Si_O_Si_bridges": 44, "oxygens_on_one_Si": 8, "O_O_bonds": 0}, "structure_from_the_learned_potentials": {"cell_angstrom": [10.5, 10.5, 29.0], "elements": "O O O O O O O O O Si O O Si Si O Si Si Si O O O O O O O Si O O O O O Si O O O O O O O O O O Si Si Si O Si O O O Si O O O Si Si O O Si Si Si O Si O Si Si O O Si O Si Si O Hf O O O O O O O Hf Hf O O O Hf Hf O Hf O O O Hf Hf O Hf O O O Hf O O O O O O Hf O O O O Hf O O Hf O Hf Hf O O O O Hf O Hf O O O O O Hf O Hf Hf O Hf Hf O Hf O Hf O O Ga O O O Ga Ga O Ga O Ga O Te O O O O O Te Ga O O", "tags": "100100010010101110101101110110001101111000110010000000101110111110110000222121121221112121122211111112121211212221111122122112111222221221222122111111111111111111111", "positions_angstrom": [[2.367, 2.546, 10.262], [7.977, 2.748, 6.942], [0.426, 9.484, 7.524], [1.761, 8.246, 11.613], [2.584, 2.646, 5.814], [4.185, 0.449, 6.275], [9.515, 9.741, 5.337], [1.748, 5.972, 10.018], [2.039, 4.202, 7.84], [7.746, 1.691, 8.137], [9.49, 7.438, 17.855], [6.371, 1.012, 7.68], [3.262, 1.871, 9.086], [0.568, 9.525, 5.897], [5.665, 4.06, 13.553], [5.091, 4.349, 9.308], [2.059, 6.652, 11.463], [9.56, 9.828, 8.312], [6.41, 10.355, 10.31], [1.297, 8.131, 5.4], [6.128, 6.843, 11.22], [4.012, 0.599, 9.74], [8.597, 4.931, 5.7], [8.229, 8.33, 11.703], [7.522, 2.16, 9.676], [2.377, 2.074, 11.81], [0.085, 3.268, 6.312], [5.108, 8.021, 13.375], [5.065, 4.111, 10.919], [8.351, 9.051, 7.556], [9.152, 0.88, 8.142], [5.559, 10.349, 6.933], [10.427, 0.777, 15.323], [8.45, 6.108, 10.262], [2.138, 6.81, 7.576], [1.107, 5.846, 12.549], [9.702, 9.452, 9.868], [6.285, 2.017, 11.985], [1.167, 2.903, 12.565], [9.245, 4.48, 8.284], [2.243, 1.184, 7.966], [7.773, 6.522, 7.651], [7.717, 6.808, 11.54], [4.826, 7.563, 11.832], [9.147, 3.828, 6.776], [1.614, 5.299, 5.517], [5.213, 3.207, 12.262], [8.038, 7.598, 5.314], [1.598, 0.23, 5.564], [6.657, 4.666, 8.911], [1.607, 3.85, 6.322], [4.051, 5.562, 8.834], [10.165, 6.702, 6.68], [6.602, 9.758, 5.793], [7.124, 1.18, 10.912], [1.216, 6.734, 6.241], [2.043, 0.487, 11.814], [5.31, 8.759, 15.989], [5.003, 9.83, 9.714], [2.69, 1.112, 6.397], [4.716, 7.69, 14.958], [3.614, 6.481, 11.848], [9.137, 9.61, 11.384], [4.445, 8.737, 10.77], [1.422, 9.618, 12.426], [8.066, 5.465, 8.832], [4.42, 2.968, 8.656], [8.421, 0.543, 11.621], [8.619, 6.443, 6.278], [5.19, 9.317, 8.165], [2.451, 5.576, 8.588], [8.099, 9.102, 5.944], [5.513, 3.878, 21.868], [4.043, 7.379, 23.256], [2.747, 2.132, 23.631], [4.127, 5.731, 20.07], [5.19, 9.128, 23.681], [4.618, 4.403, 18.012], [0.187, 6.289, 15.848], [8.042, 3.88, 21.678], [8.073, 2.124, 15.581], [6.629, 5.628, 22.159], [1.378, 2.131, 22.156], [6.915, 2.061, 19.968], [6.894, 5.509, 19.993], [9.425, 5.568, 19.623], [1.38, 9.13, 22.153], [3.958, 4.606, 15.994], [10.441, 2.128, 23.682], [3.078, 0.422, 19.516], [9.354, 9.088, 19.853], [2.748, 9.133, 23.628], [2.746, 5.634, 23.63], [4.043, 0.378, 23.258], [8.24, 7.311, 19.528], [4.29, 7.311, 18.027], [8.239, 3.823, 19.489], [6.781, 7.258, 18.138], [2.403, 5.459, 16.889], [4.119, 9.141, 19.709], [8.503, 0.231, 16.099], [2.793, 7.38, 21.671], [1.613, 5.599, 19.946], [5.188, 5.628, 23.681], [3.782, 2.441, 12.517], [7.997, 5.631, 23.635], [1.772, 2.077, 20.155], [3.072, 4.001, 19.594], [0.263, 3.881, 21.869], [8.449, 8.798, 15.557], [0.264, 7.381, 21.868], [10.441, 9.13, 23.681], [9.294, 7.38, 23.261], [1.087, 9.019, 16.384], [1.5, 3.631, 18.24], [5.448, 2.155, 17.87], [3.133, 7.431, 15.024], [0.302, 9.13, 18.457], [4.042, 3.878, 23.259], [8.043, 0.38, 21.676], [1.624, 9.19, 20.007], [7.999, 2.132, 23.636], [8.044, 7.379, 21.677], [0.467, 5.457, 18.148], [9.435, 2.098, 19.524], [6.63, 2.13, 22.161], [4.164, 2.253, 19.454], [4.557, 2.728, 16.191], [6.813, 9.227, 19.856], [2.792, 0.38, 21.672], [5.515, 0.38, 21.869], [9.295, 0.379, 23.26], [0.264, 0.38, 21.865], [1.378, 5.632, 22.155], [2.99, 7.399, 19.593], [5.189, 2.129, 23.686], [6.631, 9.13, 22.158], [8.097, 0.355, 19.489], [5.517, 7.379, 21.868], [9.293, 3.879, 23.262], [7.998, 9.132, 23.634], [5.467, 9.033, 18.064], [2.79, 3.88, 21.674], [10.44, 5.63, 23.683], [8.227, 3.722, 16.393], [1.938, 9.608, 13.959], [7.05, 3.536, 17.84], [9.433, 0.081, 17.818], [1.818, 7.177, 16.213], [5.494, 5.926, 18.745], [10.327, 9.678, 12.456], [0.577, 2.105, 18.737], [7.931, 6.008, 12.917], [8.998, 7.12, 16.025], [4.367, 0.316, 17.886], [0.923, 4.396, 13.757], [1.495, 7.414, 18.157], [6.932, 0.406, 17.65], [9.554, 4.05, 17.621], [8.003, 5.412, 15.582], [5.312, 6.104, 15.217], [1.651, 0.132, 15.579], [6.768, 5.394, 14.163], [2.636, 4.301, 14.418], [1.462, 0.53, 18.11]]}, "structure_after_r2SCAN": {"cell_angstrom": [10.5, 10.5, 29.0], "elements": "O O O O O O O O O Si O O Si Si O Si Si Si O O O O O O O Si O O O O O Si O O O O O O O O O O Si Si Si O Si O O O Si O O O Si Si O O Si Si Si O Si O Si Si O O Si O Si Si O Hf O O O O O O O Hf Hf O O O Hf Hf O Hf O O O Hf Hf O Hf O O O Hf O O O O O O Hf O O O O Hf O O Hf O Hf Hf O O O O Hf O Hf O O O O O Hf O Hf Hf O Hf Hf O Hf O Hf O O Ga O O O Ga Ga O Ga O Ga O Te O O O O O Te Ga O O", "tags": "100100010010101110101101110110001101111000110010000000101110111110110000222121121221112121122211111112121211212221111122122112111222221221222122111111111111111111111", "positions_angstrom": [[2.379, 2.609, 10.168], [7.977, 2.748, 6.942], [0.426, 9.484, 7.524], [1.692, 8.217, 11.354], [2.584, 2.646, 5.814], [4.185, 0.449, 6.275], [9.515, 9.741, 5.337], [1.699, 5.881, 9.989], [2.039, 4.202, 7.84], [7.746, 1.691, 8.137], [9.719, 6.994, 17.486], [6.371, 1.012, 7.68], [3.288, 1.899, 9.044], [0.568, 9.525, 5.897], [5.515, 3.889, 13.561], [5.089, 4.345, 9.297], [2.014, 6.629, 11.391], [9.56, 9.828, 8.312], [6.44, 10.325, 10.273], [1.297, 8.131, 5.4], [6.099, 6.82, 10.955], [4.058, 0.648, 9.716], [8.597, 4.931, 5.7], [8.143, 8.312, 11.682], [7.526, 2.152, 9.679], [2.261, 2.042, 11.676], [0.085, 3.268, 6.312], [5.298, 7.838, 13.207], [5.038, 4.043, 10.907], [8.351, 9.051, 7.556], [9.152, 0.88, 8.142], [5.559, 10.349, 6.933], [10.664, 0.519, 15.138], [8.503, 6.131, 10.222], [2.138, 6.81, 7.576], [1.088, 5.877, 12.521], [9.675, 9.424, 9.86], [6.258, 1.944, 11.965], [1.086, 2.891, 12.407], [9.245, 4.48, 8.284], [2.243, 1.184, 7.966], [7.773, 6.522, 7.651], [7.652, 6.798, 11.435], [4.834, 7.51, 11.687], [9.147, 3.828, 6.776], [1.614, 5.299, 5.517], [5.112, 3.062, 12.204], [8.038, 7.598, 5.314], [1.598, 0.23, 5.564], [6.657, 4.666, 8.911], [1.607, 3.85, 6.322], [4.051, 5.562, 8.834], [10.165, 6.702, 6.68], [6.602, 9.758, 5.793], [7.138, 1.146, 10.899], [1.216, 6.734, 6.241], [1.846, 0.477, 11.546], [5.636, 8.532, 15.75], [5.007, 9.85, 9.702], [2.69, 1.112, 6.397], [4.904, 7.509, 14.778], [3.582, 6.486, 11.75], [9.105, 9.559, 11.377], [4.422, 8.771, 10.75], [1.394, 9.57, 12.209], [8.066, 5.465, 8.832], [4.446, 2.982, 8.59], [8.429, 0.51, 11.622], [8.619, 6.443, 6.278], [5.19, 9.317, 8.165], [2.451, 5.576, 8.588], [8.099, 9.102, 5.944], [5.731, 3.472, 21.509], [4.261, 6.973, 22.896], [2.966, 1.726, 23.272], [4.345, 5.336, 19.69], [5.408, 8.722, 23.322], [4.835, 4.023, 17.606], [0.41, 5.976, 15.39], [8.261, 3.474, 21.319], [8.236, 1.753, 15.197], [6.848, 5.222, 21.8], [1.597, 1.726, 21.797], [7.144, 1.68, 19.636], [7.097, 5.097, 19.618], [9.644, 5.162, 19.296], [1.598, 8.724, 21.794], [4.105, 4.212, 15.603], [10.659, 1.722, 23.323], [3.282, 0.035, 19.184], [9.561, 8.659, 19.504], [2.966, 8.727, 23.269], [2.965, 5.229, 23.27], [4.261, -0.027, 22.899], [8.464, 6.89, 19.175], [4.517, 6.97, 17.696], [8.429, 3.428, 19.133], [7.006, 6.87, 17.796], [2.617, 5.151, 16.576], [4.332, 8.763, 19.413], [8.711, -0.113, 15.771], [3.011, 6.974, 21.312], [1.828, 5.195, 19.585], [5.406, 5.222, 23.322], [3.7, 2.271, 12.407], [8.216, 5.226, 23.276], [1.981, 1.694, 19.79], [3.298, 3.615, 19.232], [0.481, 3.475, 21.51], [8.676, 8.458, 15.21], [0.482, 6.975, 21.509], [10.66, 8.724, 23.322], [9.512, 6.974, 22.902], [1.175, 8.67, 16.024], [1.725, 3.241, 17.853], [5.613, 1.766, 17.472], [3.311, 7.444, 14.833], [0.492, 8.749, 18.121], [4.26, 3.472, 22.9], [8.261, -0.026, 21.317], [1.839, 8.8, 19.652], [8.217, 1.726, 23.277], [8.263, 6.973, 21.318], [0.687, 5.074, 17.829], [9.651, 1.726, 19.149], [6.848, 1.725, 21.802], [4.378, 1.876, 19.091], [4.606, 2.304, 15.848], [7.033, 8.848, 19.511], [3.011, -0.025, 21.313], [5.733, -0.025, 21.51], [9.514, -0.027, 22.9], [0.482, -0.026, 21.506], [1.596, 5.226, 21.796], [3.21, 7.022, 19.244], [5.408, 1.723, 23.326], [6.849, 8.724, 21.799], [8.301, -0.014, 19.146], [5.735, 6.973, 21.509], [9.511, 3.474, 22.903], [8.217, 8.727, 23.275], [5.7, 8.681, 17.802], [3.008, 3.475, 21.315], [10.658, 5.225, 23.324], [8.432, 3.335, 16.034], [2.133, 9.528, 13.636], [7.255, 3.107, 17.471], [9.612, -0.315, 17.503], [2.026, 6.855, 15.912], [5.703, 5.542, 18.348], [10.306, 9.545, 12.44], [0.79, 1.734, 18.368], [7.812, 5.906, 12.751], [9.186, 6.777, 15.681], [4.551, -0.073, 17.561], [0.859, 4.369, 13.658], [1.693, 7.05, 17.824], [7.132, 0.07, 17.327], [9.765, 3.704, 17.241], [8.161, 5.073, 15.293], [5.393, 5.908, 15.068], [1.861, -0.194, 15.369], [6.789, 5.194, 14.025], [2.625, 4.204, 14.155], [1.647, 0.129, 17.79]]}, "run_times": ["melt and quench of 2 cells with the learned potential PET-MAD, 64 runs (165 atoms): 2,039 to 6,008 s each on 4 vCPUs (AMD EPYC, Intel Xeon).", "r²SCAN relaxation, 128 runs (165 atoms): 120 to 684 s each on 16 vCPUs (AMD EPYC, Intel Xeon).", "HSE06 single point, 4 runs (165 atoms): 611 to 783 s each on 16 vCPUs (AMD EPYC)."]}